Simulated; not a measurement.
{"formula": "Sr5O(PO4)3", "space_group": "P6_3/m", "property": "Bader charges", "method": {"name": "r²SCAN, with Bader's analysis of the density", "program": "our DFT code", "known_error": "In our tests on over 100 crystals, our DFT code's and VASP's mean charges of an element differed by 0.01 e in the median, and by about 0.3 e at most, in perchlorates, where our DFT code's match a calculation with all the electrons."}, "notes": ["Sites are numbered by element in the order of the structure's list, and are given only where an element's atoms differ by 0.05 e or more.", "A Bader charge is not an oxidation state: in a salt it's usually smaller, and in an alloy it also counts how the atoms share the space.", "Our own script averages the atoms' charges, and gives any maximum of the density on a bond between two like atoms of a non-metal or metalloid to those atoms.", "The remaining notes are on the crystal's structure and ground state.", "Where the moments lie on non-metals, the gap in r²SCAN can be far narrower than a hybrid functional's.", "r²SCAN can choose the wrong magnetic order, or give one to a crystal that really has none."], "values": {"mean_charges_e": {"Sr": 1.68, "P": 3.86, "O": -1.54}, "charges_of_unlike_sites_e": {"O1": -0.83, "O2": -1.6, "O3": -1.59, "O4": -1.59}, "mean_basin_volumes_Å3": {"Sr": 16.7, "P": 2.8, "O": 16.2}}, "structure": {"cell": {"a": 9.789, "c": 7.291}, "sites": [["Sr", "4f", "1/3", "2/3", 0.0002], ["Sr", "6h", 0.0143, 0.2606, 0.25], ["P", "6h", 0.401, 0.3669, 0.25], ["O", "2a", 0, 0, 0.25], ["O", "6h", 0.1463, 0.6658, 0.25], ["O", "6h", 0.5388, 0.1221, 0.25], ["O", "12i", 0.0862, 0.3468, 0.5784]], "relaxed_in": "r²SCAN", "starting_structure": "a calculated one from the Alexandria database"}, "ground_state": {"method": "r²SCAN", "program": "our DFT code", "energy_above_hull_meV_per_atom": 23, "magnetic_order": "antiferromagnetic"}, "run_times": {"this_property": ["Our DFT code, r²SCAN single point with Bader charges (42 atoms, 80 k-points, spin-polarised): 59 s on 16 vCPUs (AMD EPYC)."]}}